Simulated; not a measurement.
{"formula": "SrScAu", "space_group": "P4/nmm", "property": "orbital make-up of the electronic states", "method": {"name": "r²SCAN, with Löwdin's projections of the states", "program": "our DFT code", "known_error": "In our tests on 61 crystals, our DFT code and VASP agreed within 0.05 eV on a centre and 1 point on a share nine times in ten, but another choice of orbitals often changes a share by 10 to 60% of itself, and typically moves a centre by 0.1 eV, or by 0.3 for an early metal's d and 0.7 for a metal's p."}, "notes": ["Our DFT code projects the states on free atoms' orbitals, made orthogonal by Löwdin's method, and our own script averages over energy, so counts and shares are approximate.", "A shell's centre is the mean energy of the middle 80% of its filled states, over all its element's atoms, and its marks are the means around their 10% and 90% points. Its count includes its share of the bonds, so a formally empty shell has one too.", "Energies are from the Fermi level, and states are counted down to −12 eV, or −17 for Sc 3d. A shell may have gaps between its marks, so its centre is a mean and needn't be a level. Weight in a distant band can pull a mark far out, and the centre too.", "Densities of states are of both spins, and are converged to about 5%, except beside narrow peaks and in dips. Those at the Fermi level are averaged over about 0.1 eV, so beside a steep edge they take in its tail.", "The rest of the states lies in shells that aren't named, such as most elements' outer s, or in no orbital, as between the atoms. Most metals' empty p shells aren't projected on, so their neighbours' counts and shares take in part of that weight.", "The empty d shell of Sr is projected on for the shares, and not for the counts.", "The d shells of Sr and Sc are wide enough to take in part of the neighbours' states, so their weight in the filled states and at the Fermi level can be too high.", "These states are calculated without spin–orbit coupling, which would split Au 5d."], "caution": "The crystal's structure or ground state is in some doubt; see the notes after the results.", "values": {"filled_shells": {"Sc 3d": {"electrons_per_atom": 1.9, "centre_eV": -1.65, "lower_mark_eV": -5.1, "upper_mark_eV": -0.1}, "Au 5d": {"electrons_per_atom": 9.6, "centre_eV": -5.07, "lower_mark_eV": -5.3, "upper_mark_eV": -4.9}}, "states_at_the_fermi_level_per_eV_per_atom": 1.14, "mean_states_per_eV_per_atom_in_ranges_from_the_fermi_level": {"−1.5 to 0 eV": 0.62, "−0.3 to 0 eV": 1.29, "0 to 0.3 eV": 1.11, "0 to 1.5 eV": 1.02}, "shares_at_the_fermi_level_percent": {"Sc 3d": 44, "Sr 4d": 30, "Au 5d": 2, "the rest": 24}, "states_at_the_fermi_level_per_eV_per_atom_of_its_element": {"Sr 4d": 1.01, "Sc 3d": 1.52, "Au 5d": 0.072}}, "structure": {"origin_choice": 2, "cell": {"a": 4.734, "c": 7.656}, "sites": [["Sr", "2c", 0.25, 0.25, 0.3637], ["Sc", "2a", 0.75, 0.25, 0], ["Au", "2c", 0.25, 0.25, 0.8053]], "relaxed_in": "r²SCAN", "starting_structure": "a calculated one from the Alexandria database"}, "ground_state": {"method": "r²SCAN", "program": "our DFT code", "energy_above_hull_meV_per_atom": 67, "magnetic_order": "ferromagnetic", "kind_of_order_is_decided_in_this_method": false}, "notes_on_the_results": {"notes": ["Within 1.5 eV of the Fermi level the density of states, per eV and atom and averaged over about 0.1 eV, is highest (1.61) at the upper end of that range. Within 1.5 eV of the Fermi level it is lowest (0.29) at −1.00 eV.", "The remaining notes are on the crystal's structure and ground state.", "The magnetic order is undecided, since the lowest states are too close to rank with confidence. DFT often gives a metal weak moments that the real one lacks, so this one's may not be real.", "Spin–orbit coupling takes the ground state's largest spin moment from 0.17 to 0.11 μB."]}, "run_times": {"this_property": ["Our DFT code, r²SCAN single point with density of states, 2 runs (6 atoms, 320 k-points, 1,764-point k-mesh for the density of states, spin-polarised): 26 s each on 16 vCPUs (AMD EPYC).", "Of these, the runs added for the analysis of the shells (methods run: r²SCAN) used 6.9 vCPU-minutes.", "Of these, the runs added for the analysis of the Fermi level (methods run: r²SCAN) used 6.9 vCPU-minutes.", "A calculation may also rest on runs that weren't added for it."]}}